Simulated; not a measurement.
{"material": "amorphous Si₅₃Al₄₇ oxynitride with 18% N", "family": "silicate glasses and oxynitrides", "design": {"base": "Si", "second": "Al", "second_percent": 47, "third": null, "third_percent": 0, "fourth": null, "fourth_percent": 0, "nitrogen": 18}, "nominal_atomic_percent": {"Al": 17.94, "N": 11.13, "O": 50.69, "Si": 20.23}, "method": "One cell of this glass, which learned potentials quenched from the melt and DFT then relaxed. One cell's values scatter about the glass's. Springs kept the hot anions from pairing. So fast a quench leaves more disorder than a real glass has, and the composition may really crystallise or unmix. VASP then calculated the cells in r²SCAN+rVV10 at one k-point, without spin. A cell counts as relaxed if no force is over 0.15 eV/Å. A learned potential proposes how the ions follow a strain or a field, and directions in which it slides are pinned. That can leave one cell's modulus a fifth too high. The moduli are Voigt's averages, an upper bound. Neighbours are counted within 1.32 times the cation's usual distance to its three nearest anions, and their means are over the cations. The mean bond length averages each kind of bond's median. The formation energy is from the elements' crystals and molecules, whose runs had their own cutoff and k-meshes, with no correction. The electrons' responses are plain r²SCAN's. The spectrum is of independent electrons on a finer mesh, with the empty bands raised by HSE06's shift. Tauc's line is fitted where α is 30,000 to 200,000 per cm, and no gap is given where it ends well below the cells' lowest transitions. The index is at 633 nm, from ε∞ in a finite field, with that spectrum's dispersion.", "check_against_measurements": {"summary": "Against measurements on dense films and bulk glasses of oxides and oxynitrides, this method's mean error, and its root-mean-square error in a change, were: density 1% low and 5% (45 cases); Young's modulus 18% low and 21% (29 cases); index 1% high and 3% (34 cases); dielectric constant κ 3% low and 37% (76 cases); Tauc gap 13% low and 23% (31 cases, and 1 with no value). Over amorphous materials of all sorts, they were 1% high and 2% for 50 bond lengths, and 1% high and 13% for 53 coordination numbers. No formation energy or thermal conductivity was compared.", "properties": {"density": {"bar": "met", "least_change_taken_as_resolved": "12%"}, "Young's modulus": {"bar": "missed, with an error in a change of 21% (23% among films), against a bar of 11% and 64% for predicting no change", "least_change_taken_as_resolved": "26%"}, "refractive index": {"bar": "missed, with an error in a change of 4.1% among films, against a bar of 3.5% and 19% for predicting no change", "least_change_taken_as_resolved": "7%"}, "dielectric constant κ": {"bar": "missed, with an error in a change of 37% (45% among films), against a bar of 15% and 90% for predicting no change", "least_change_taken_as_resolved": "45%"}, "Tauc gap": {"bar": "missed, with an error in a change of 23%, against a bar of 9% and 39% for predicting no change", "least_change_taken_as_resolved": "26%"}, "mean bond length": {"bar": "missed, with an error in a change of 2.7% among films, against a bar of 2% and 22% for predicting no change", "least_change_taken_as_resolved": "4%"}, "mean coordination number": {"bar": "missed, with an error in a change of 13% (15% among films), against a bar of 10% and 69% for predicting no change", "least_change_taken_as_resolved": "17%"}}}, "atoms_in_the_cell": {"Al": 17, "N": 11, "O": 49, "Si": 20}, "density_g_per_cm3": 2.928, "youngs_modulus_gpa": 126.167, "mean_coordination": 4.135, "mean_bond_length_angstrom": 1.732, "formation_energy_ev_per_atom": -2.651, "static_dielectric_constant": 7.784, "refractive_index": 1.695, "tauc_gap_ev": 5.839, "bulk_modulus_gpa": 101.318, "shear_modulus_gpa": 48.809, "electronic_dielectric_constant": 2.826, "hse06_gap_between_levels_at_gamma_ev": 4.824, "failures": [], "structure_from_the_learned_potential": {"cubic_cell_side_angstrom": 10.37, "positions_angstrom": {"Al": [[2.848, 3.087, 3.053], [2.728, 0.587, 1.124], [7.196, 0.264, 2.86], [4.405, 9.851, 7.009], [2.206, 1.189, 5.747], [3.301, 8.938, 9.487], [8.178, 10.219, 0.395], [9.247, 5.498, 0.414], [0.861, 5.345, 8.34], [7.827, 5.63, 3.294], [7.519, 3.174, 1.717], [6.824, 6.782, 9.119], [9.875, 7.974, 1.859], [5.189, 4.578, 7.25], [4.589, 6.976, 3.372], [10.248, 9.87, 6.024], [2.837, 4.056, 0.642]], "N": [[5.387, 7.751, 9.744], [2.927, 10.345, 2.935], [6.465, 4.958, 8.72], [8.275, 1.302, 1.594], [4.512, 3.372, 8.579], [8.594, 10.261, 6.777], [10.095, 8.181, 5.319], [0.634, 0.572, 4.667], [9.42, 8.896, 0.375], [9.951, 2.845, 2.989], [4.349, 5.081, 0.382]], "O": [[9.983, 3.089, 5.657], [2.877, 7.49, 0.052], [4.031, 0.572, 8.303], [1.491, 4.435, 9.984], [7.489, 7.996, 5.524], [0.805, 0.646, 1.849], [5.593, 0.442, 3.509], [6.271, 3.147, 0.482], [0.341, 3.641, 8.064], [10.148, 6.385, 9.306], [1.297, 0.066, 7.088], [2.192, 2.072, 9.281], [4.587, 6.181, 6.801], [9.987, 0.952, 8.809], [8.543, 7.322, 3.069], [1.881, 10.005, 9.832], [6.864, 3.351, 3.355], [2.887, 2.385, 6.769], [2.287, 7.288, 5.782], [0.282, 6.346, 1.562], [0.802, 5.948, 4.059], [1.995, 4.426, 2.199], [5.825, 3.951, 5.772], [0.698, 8.677, 2.895], [8.388, 9.753, 3.759], [6.007, 9.371, 7.057], [2.964, 6.63, 2.823], [3.692, 0.122, 5.479], [7.509, 0.177, 9.225], [7.856, 2.427, 7.999], [2.384, 6.075, 8.103], [8.656, 5.231, 4.723], [5.016, 7.553, 1.715], [7.956, 7.881, 8.167], [4.206, 9.878, 0.467], [6.754, 9.558, 1.359], [0.042, 8.702, 8.35], [8.784, 4.104, 9.824], [4.655, 8.453, 4.245], [0.089, 2.455, 0.357], [4.26, 3.761, 3.651], [0.283, 5.668, 6.464], [8.249, 4.85, 1.787], [1.927, 2.578, 4.426], [3.069, 2.368, 1.387], [5.962, 5.751, 3.675], [3.45, 8.486, 7.73], [8.086, 6.8, 10.334], [8.456, 4.786, 7.197]], "Si": [[7.509, 8.933, 6.871], [5.466, 8.839, 0.729], [1.529, 5.94, 2.632], [9.332, 7.853, 9.363], [7.948, 3.98, 8.477], [0.841, 2.993, 9.426], [1.252, 10.138, 3.216], [0.771, 6.869, 5.389], [5.704, 4.097, 4.188], [9.947, 1.813, 1.734], [0.743, 10.137, 8.643], [0.256, 2.343, 4.364], [8.639, 8.293, 4.423], [5.423, 4.055, 9.849], [9.428, 4.595, 5.943], [8.43, 0.916, 8.136], [3.21, 6.946, 7.09], [4.264, 9.99, 3.948], [3.474, 2.107, 8.219], [4.259, 6.742, 0.335]]}}, "structure_relaxed_by_dft": {"cubic_cell_side_angstrom": 10.356, "positions_angstrom": {"Al": [[2.849, 3.092, 3.058], [2.737, 0.587, 1.131], [7.185, 0.279, 2.854], [4.394, 9.836, 7.004], [2.202, 1.186, 5.739], [3.295, 8.925, 9.482], [8.167, 10.214, 0.391], [9.244, 5.481, 0.412], [0.867, 5.334, 8.326], [7.818, 5.626, 3.285], [7.509, 3.165, 1.715], [6.81, 6.784, 9.113], [9.852, 7.959, 1.847], [5.194, 4.575, 7.246], [4.584, 6.959, 3.379], [10.232, 9.861, 6.019], [2.821, 4.039, 0.64]], "N": [[5.372, 7.743, 9.745], [2.926, 10.308, 2.934], [6.458, 4.963, 8.72], [8.267, 1.308, 1.597], [4.523, 3.363, 8.562], [8.571, 10.254, 6.758], [10.08, 8.172, 5.313], [0.628, 0.571, 4.657], [9.418, 8.899, 0.357], [9.955, 2.857, 2.978], [4.336, 5.067, 0.387]], "O": [[9.965, 3.078, 5.652], [2.863, 7.485, 0.066], [4.029, 0.568, 8.3], [1.475, 4.436, 9.972], [7.479, 7.974, 5.509], [0.818, 0.645, 1.847], [5.584, 0.442, 3.508], [6.262, 3.134, 0.484], [0.343, 3.633, 8.04], [10.136, 6.372, 9.281], [1.292, 0.069, 7.076], [2.198, 2.082, 9.281], [4.591, 6.175, 6.782], [9.971, 0.962, 8.782], [8.534, 7.311, 3.053], [1.881, 10.001, 9.815], [6.855, 3.332, 3.353], [2.875, 2.382, 6.764], [2.288, 7.283, 5.771], [0.277, 6.331, 1.55], [0.804, 5.943, 4.05], [1.99, 4.418, 2.198], [5.834, 3.935, 5.777], [0.684, 8.661, 2.883], [8.37, 9.744, 3.751], [5.992, 9.348, 7.051], [2.963, 6.625, 2.807], [3.683, 0.117, 5.476], [7.493, 0.185, 9.212], [7.829, 2.433, 7.979], [2.39, 6.06, 8.093], [8.649, 5.224, 4.71], [5.017, 7.544, 1.732], [7.945, 7.874, 8.152], [4.198, 9.871, 0.473], [6.748, 9.556, 1.36], [0.042, 8.688, 8.33], [8.78, 4.093, 9.807], [4.652, 8.434, 4.258], [0.085, 2.443, 0.353], [4.251, 3.783, 3.661], [0.288, 5.659, 6.455], [8.237, 4.839, 1.781], [1.93, 2.575, 4.428], [3.075, 2.364, 1.398], [5.968, 5.745, 3.677], [3.445, 8.471, 7.728], [8.088, 6.797, 10.319], [8.442, 4.792, 7.185]], "Si": [[7.495, 8.919, 6.853], [5.461, 8.828, 0.738], [1.525, 5.933, 2.621], [9.32, 7.839, 9.343], [7.932, 3.984, 8.464], [0.831, 2.984, 9.41], [1.253, 10.117, 3.214], [0.768, 6.863, 5.381], [5.706, 4.091, 4.194], [9.942, 1.809, 1.736], [0.739, 10.126, 8.633], [0.257, 2.342, 4.354], [8.629, 8.282, 4.409], [5.415, 4.05, 9.84], [9.416, 4.589, 5.935], [8.408, 0.924, 8.115], [3.211, 6.935, 7.077], [4.258, 9.971, 3.952], [3.475, 2.109, 8.213], [4.245, 6.729, 0.352]]}}, "run_times": ["melt and quench on the learned potential PET-MAD-S 1.6 (with VASP's single points, to correct its pressure), 6 runs (97 to 102 atoms): 5,335 to 7,979 s each on 4 vCPUs (AMD EPYC).", "r²SCAN+rVV10 relaxation in VASP, 6 runs (97 to 102 atoms): 202 to 482 s each on 16 vCPUs (AMD EPYC, Intel Xeon).", "r²SCAN response to a field in VASP, 4 runs (97 to 102 atoms): 659 to 1,194 s each on 16 vCPUs (AMD EPYC).", "r²SCAN+rVV10 force constants in VASP, 4 runs (97 to 102 atoms): 360 to 800 s each on 16 vCPUs (AMD EPYC, Intel Xeon).", "r²SCAN+rVV10 elastic constants in VASP, 6 runs (97 to 102 atoms): 578 to 1,624 s each on 16 vCPUs (AMD EPYC, Intel Xeon).", "HSE06 levels in VASP, 4 runs (97 to 102 atoms): 79 to 144 s each on 16 vCPUs (AMD EPYC, Intel Xeon).", "r²SCAN optical spectrum in VASP, 4 runs (97 to 102 atoms): 404 to 691 s each on 16 vCPUs (AMD EPYC)."]}